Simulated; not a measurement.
{"formula": "Cs2AgPuI6", "space_group": "C2/m", "property": "magnetic ordering temperature, exchange couplings and magnons", "method": {"name": "r²SCAN+U (U = 1 eV on Pu) fit to collinear orders' energies, with a classical Monte Carlo", "program": "The DFT code and UppASD 6.0.2", "known_error": "Our tests had too few crystals with such spins to give its error."}, "notes": ["These values belong to the calculated collinear order, which may well not be the real one, and another order would have others.", "The couplings are from the energies of collinear orders, with the relaxed crystal held. 11 runs were made, in cells of up to 40 atoms. The k-meshes have 6 to 12 points.", "The Curie–Weiss temperature is much rougher than an ordering temperature, and can have the wrong sign where couplings compete.", "With the same couplings, quantum spins S would have mean-field and Curie–Weiss temperatures (S + 1)/S times as large as these classical ones.", "With a U the couplings and magnons may still be too strong. Classical spins order too low, which can hide that in the temperature.", "The remaining notes are on the crystal's structure and ground state.", "An order of f orbitals can distort a crystal far more here than it really does.", "r²SCAN+U can choose the wrong magnetic order, or give one to a crystal that really has none."], "caution": "Some of these results are doubtful; see the notes after them.", "values": {"neel_temperature_K": null}, "structure": {"cell": {"a": 14.649, "b": 8.545, "c": 7.249, "beta": 94.56}, "sites": [["Cs", "4i", 0.3372, 0, 0.2528], ["Ag", "2a", 0, 0, 0], ["Pu", "2c", 0, 0, 0.5], ["I", "4i", 0.1682, 0, 0.7893], ["I", "8j", 0.0874, 0.2548, 0.2666]], "relaxed_in": "r²SCAN+U (U = 1 eV on Pu)", "starting_structure": "a calculated one from the Alexandria database"}, "ground_state": {"method": "r²SCAN+U", "program": "dft", "energy_above_hull_meV_per_atom": 0, "magnetic_order": "antiferromagnetic", "kind_of_order_is_decided_in_this_method": false}, "notes_on_the_results": {"notes": ["Because of the f moments of Pu, none of the figures below is given as a value.", "They are fitted to E = −Σ J e·e over pairs of unit vectors, so a positive J favours parallel spins. There are 3 couplings, out to 8.5 Å, which take in those of longer bonds. The fit misses the energies by 0.00 meV per spin, where those energies span 0.42 meV per spin. The spins are Pu 5.0 μB, by the orders' net moments. Spin–orbit coupling is left out, and the functional describes the f moments of Pu badly, so what follows may be far from the truth.", "The chief couplings in meV, each with the first atom's number of such neighbours and how their spins lie: Pu–Pu +0.05 (2 at 7.25 Å, parallel), −0.08 (4 at 8.48 Å, opposed), −0.07 (2 at 8.55 Å, parallel).", "All of one atom's couplings add up to: Pu +0.28 meV. In such a sum each counts as positive where it favours this order. In the model, parallel spins lie 0.32 meV per spin above this order, with the structure held.", "Cooled in UppASD, the model ends in a spiral or canted state, 0.03 meV per spin below this order. That gain is 18.7% of the cooled state's energy. In that state the Pu–Pu pairs at 8.48 Å that are opposed in this order have a mean cosine of −0.50, and the Pu–Pu pairs at 8.55 Å that are parallel in this order have a mean cosine of −0.50.", "In a classical Monte Carlo (UppASD) the cooled state orders at 0.74 K, against 1.3 K in mean field. That state isn't the collinear order that was calculated. The order's stiffness depends on distant couplings, which stand in for all longer ones, so the Monte Carlo's figure is rough. The Curie–Weiss temperature is −1.4 K for these classical spins.", "The remaining notes are on the crystal's structure and ground state.", "The crystal's relaxation began in space group P-3m1 with 10 atoms in the primitive cell, and didn't keep that symmetry.", "The ground state's moments on plutonium are the spins alone, without the orbital moments that spin–orbit coupling brings. The real moments on plutonium, and their order, may be quite different, or they may vanish.", "The magnetic order is undecided, since the lowest states are too close to rank with confidence. The spins lie 7.2 Å or more apart and hardly couple, so they would be paramagnetic at all but the lowest temperatures."]}, "run_times": {"this_property": ["r²SCAN+U single point, 2 runs (20 atoms, 12 k-points, spin-polarised): 91 s to 3.9 min each on 4 vCPUs (Intel Xeon).", "r²SCAN+U single point, 9 runs (40 atoms, spin-polarised): from 1.7 min to 4.6 min (both of those: 8 k-points) on 16 vCPUs, summing to 25 min.", "UppASD, classical Heisenberg Monte Carlo temperature scan with the model's ground state (2 spins and 8 couplings per cell, supercells of some thousands of spins): 19 s on 16 vCPUs (AMD EPYC).", "Together these used 7.2 vCPU-hours."]}}